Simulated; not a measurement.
{"formula": "MgFe2Rh3", "space_group": "P4/mmm", "property": "magnetic moments under pressure", "method": {"name": "r²SCAN, from cells of slightly less and more volume with the shape and atoms relaxed, at 0 K", "program": "dft", "known_error": "In our tests of r²SCAN on three strongly magnetic metals, the net moment's fall with pressure was within 12% of the measured one in two of them, but three times too small in YFe₂, and in 29 crystals whose d ln m/d ln V was 1 or more, another meta-GGA found no magnetic order in half, and typically differed by a factor of two in the rest."}, "notes": ["The remaining notes are on the crystal's structure and ground state.", "r²SCAN can give a metal moments that are too large, or that the real one lacks, and can choose the wrong order."], "caution": "The crystal's structure or ground state is in some doubt; see the notes after the results.", "values": {"log_moment_slope_with_log_volume": 0.22, "hydrostatic_bulk_modulus_GPa": 174}, "structure": {"cell": {"a": 3.021, "c": 9.136}, "sites": [["Mg", "1a", 0, 0, 0], ["Fe", "2g", 0, 0, 0.3339], ["Rh", "1d", 0.5, 0.5, 0.5], ["Rh", "2h", 0.5, 0.5, 0.1824]], "relaxed_in": "r²SCAN", "starting_structure": "a calculated one from the Alexandria database"}, "ground_state": {"method": "r²SCAN", "program": "dft", "energy_above_hull_meV_per_atom": 0, "magnetic_order": "ferromagnetic"}, "notes_on_the_results": {"notes": ["With 2% less and more volume (steps of 0.02 in ln V), and the shape and atoms relaxed, in the same magnetic order, the pressure changes by +3.66 and −3.32 GPa, which is a bulk modulus of 174 GPa. Each 1% of volume changes a by 0.30% and c by 0.41%.", "The integral of the spin density's size, which is 1.69 μB per atom, changes by −0.44% when squeezed and by +0.43% when stretched, so d ln m/d ln V is 0.22. The net moment changes by −0.010 and +0.007 μB per formula unit.", "The remaining notes are on the crystal's structure and ground state.", "The ground state leaves out spin–orbit coupling, which is strong on Rh, and can change or remove the moments, and with them the order and any gap."]}, "run_times": {"this_property": ["r²SCAN relaxation in a fixed cell, 5 runs (6 atoms, 1,024 k-points, spin-polarised): from 13 s (4 steps) to 19 s (2 steps) on 16 vCPUs, summing to 81 s."]}}